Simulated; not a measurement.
{"formula": "RbB5O6(OH)4·2H2O", "space_group": "Aea2", "property": "band gap", "method": {"name": "HSE06, without phonons or spin–orbit coupling, but for the values that name the coupling", "program": "dft"}, "values": {"band_gap_eV": 7.5, "gap_type": "direct", "valence_top_at": "Γ", "conduction_bottom_at": "Γ", "least_direct_gap_eV": 7.5, "band_gap_with_spin_orbit_eV": 7.5}, "structure": {"cell": {"a": 11.217, "b": 10.896, "c": 9.091}, "sites": [["Rb", "4a", 0, 0, -0.0015], ["H", "8b", -0.0052, 0.2405, 0.2633], ["H", "8b", 0.016, 0.1454, 0.6573], ["H", "8b", 0.1689, 0.3282, 0.2289], ["H", "8b", 0.2566, 0.1843, 0.1458], ["B", "4a", 0, 0, 0.4051], ["B", "8b", 0.1866, 0.4048, 0.8112], ["B", "8b", 0.2014, 0.0543, 0.5013], ["O", "8b", 0.0233, 0.3241, 0.2464], ["O", "8b", 0.0657, 0.4134, 0.8104], ["O", "8b", 0.0813, 0.0707, 0.5002], ["O", "8b", 0.223, 0.1139, 0.0933], ["O", "8b", 0.2425, 0.3262, 0.7174], ["O", "8b", 0.2445, 0.4727, 0.4062]], "relaxed_in": "r²SCAN+rVV10", "starting_structure": "a measured one from the Crystallography Open Database"}, "ground_state": {"method": "r²SCAN+rVV10", "program": "dft", "energy_above_hull_meV_per_atom": 6, "band_gap_eV": 6.19, "magnetic_order": "none"}, "notes_on_the_results": {"notes": ["Spin–orbit coupling doesn't change the gap in r²SCAN on this structure, and so is taken not to change HSE06's."], "on_the_method": {"known_error": "In our tests on 19 crystals other than halides to which it gave over 6 eV, HSE06 missed the measured gap, mostly an edge of absorption, by 0.65 eV on average, and was usually too narrow."}}, "run_times": {"this_property": ["HSE06 single point with band energies (52 atoms, 8 k-points, bands at 3 k-points): 52 s on 16 vCPUs (AMD EPYC).", "r²SCAN single point (52 atoms, 18 k-points): 27 s on 4 vCPUs (AMD EPYC).", "r²SCAN single point (52 atoms, 72 k-points): 25 s on 16 vCPUs (AMD EPYC).", "r²SCAN single point with band energies, 2 runs (52 atoms, 18 k-points): 12 s (bands at 4 k-points) and 16 s (bands at 40 k-points) on 16 vCPUs (AMD EPYC).", "r²SCAN+SOC single point with band energies (52 atoms, 18 k-points, with a search for the band edges over many further k-points): 2.0 min on 16 vCPUs (AMD EPYC).", "Together these used 62 vCPU-minutes.", "Of these, the runs added for a study of the band edges with spin–orbit coupling (methods run: r²SCAN, r²SCAN+SOC) used 48 vCPU-minutes.", "A calculation may also rest on runs that weren't added for it."]}}